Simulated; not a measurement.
{"formula": "C13H19NO4", "space_group": "P2_1", "property": "band gap", "method": {"name": "HSE06, without phonons or spin–orbit coupling, but for the values that name the coupling", "program": "dft", "known_error": "In our tests on crystals of molecules or rare-gas atoms, HSE06's gap was 2 to 4.6 eV narrower than our G₀W₀'s and 3.8 narrower than one measured band gap, though 0.3 above one edge of absorption."}, "notes": ["HSE06's band edges were sought on its k-mesh, at points where the ground state's bands lie at or near their edges, and where its own levels pointed to a narrower gap. So a place that symmetry doesn't fix is usually taken from those bands, and is only rough.", "Coordinates of k are in the reciprocal axes of the conventional cell."], "structure": {"cell": {"a": 9.46, "b": 6.056, "c": 10.247, "beta": 92.68}, "sites": [["C", "2a", 0.0573, 0, 0.3198], ["C", "2a", 0.0953, 0.2937, 0.1497], ["C", "2a", 0.1178, 0.0527, 0.1881], ["C", "2a", 0.1827, 0.0326, 0.4206], ["C", "2a", 0.2609, 0.6078, 0.8524], ["C", "2a", 0.2805, 0.7142, 0.9722], ["C", "2a", 0.2959, 0.7133, 0.7374], ["C", "2a", 0.317, 0.0268, 0.3412], ["C", "2a", 0.3344, 0.9287, 0.9788], ["C", "2a", 0.3495, 0.9272, 0.7435], ["C", "2a", 0.3609, 0.045, 0.1077], ["C", "2a", 0.3685, 0.0332, 0.8633], ["C", "2a", 0.4245, 0.8544, 0.3887], ["H", "2a", 0.0185, 0.8254, 0.8611], ["H", "2a", 0.0288, 0.6123, 0.6574], ["H", "2a", 0.0565, 0.2567, 0.6106], ["H", "2a", 0.0639, 0.953, 0.1114], ["H", "2a", 0.0986, 0.5659, 0.2604], ["H", "2a", 0.1405, 0.3248, 0.0547], ["H", "2a", 0.1795, 0.3518, 0.4272], ["H", "2a", 0.1821, 0.9002, 0.4928], ["H", "2a", 0.2171, 0.4422, 0.8475], ["H", "2a", 0.2535, 0.634, 0.0624], ["H", "2a", 0.283, 0.6291, 0.644], ["H", "2a", 0.3213, 0.6031, 0.312], ["H", "2a", 0.3684, 0.19, 0.3493], ["H", "2a", 0.3614, 0.2253, 0.0917], ["H", "2a", 0.3766, 0.0128, 0.6554], ["H", "2a", 0.4108, 0.1997, 0.868], ["H", "2a", 0.468, 0.8981, 0.4858], ["H", "2a", 0.4685, 0.0065, 0.1445], ["H", "2a", 0.5143, 0.8539, 0.3244], ["O", "2a", 0.006, 0.7788, 0.3159], ["O", "2a", 0.1593, 0.436, 0.2464], ["O", "2a", 0.1735, 0.2344, 0.4918], ["O", "2a", 0.3646, 0.6406, 0.3969], ["N", "2a", 0.2653, 0.9791, 0.2068]], "relaxed_in": "r²SCAN+rVV10", "starting_structure": "a measured one from the Crystallography Open Database"}, "values": {"band_gap_eV": 4.85, "gap_type": "direct", "valence_top_at": "near k = (0.44, 0.4, 0.01)", "conduction_bottom_at": "near k = (0.44, 0.4, 0.01)", "least_direct_gap_eV": 4.85, "band_gap_with_spin_orbit_eV": 4.85}, "ground_state": {"method": "r²SCAN+rVV10", "program": "dft", "energy_above_hull_meV_per_atom": 179, "band_gap_eV": 3.79, "magnetic_order": "none"}, "notes_on_the_results": {"notes": ["The valence bands are as high at a point near k = (0, 0.3, 0), to within 0.01 eV.", "Spin–orbit coupling doesn't change the gap in r²SCAN on this structure, and so is taken not to change HSE06's.", "The remaining notes are on the crystal's structure and ground state.", "Its volume ends 5% smaller than in the measured structure from which it began. The calculation leaves out thermal and zero-point expansion."]}, "run_times": {"this_property": ["HSE06 single point with band energies (74 atoms, 12 k-points, bands at 10 k-points): 90 s on 16 vCPUs (Intel Xeon).", "r²SCAN single point, 2 runs (74 atoms): 18 s (18 k-points) and 28 s (72 k-points) on 16 vCPUs (Intel Xeon).", "r²SCAN single point with band energies, 3 runs (74 atoms, 18 k-points): from 38 s (bands at 15 k-points) to 61 s (bands at 40 k-points) on 16 vCPUs (Intel Xeon), summing to 2.6 min.", "r²SCAN+SOC single point with band energies (74 atoms, 18 k-points, with a search for the band edges over many further k-points): 3.2 min on 16 vCPUs (Intel Xeon).", "Together these used 2.1 vCPU-hours.", "Of these, the runs added for a study of the band edges with spin–orbit coupling (methods run: r²SCAN, r²SCAN+SOC) used 1.7 vCPU-hours.", "A calculation may also rest on runs that weren't added for it."]}}